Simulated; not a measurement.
{"formula": "CoP3", "space_group": "Im-3", "property": "a calculation that gave no result", "of": "the paramagnet's gap, local moment and mass enhancement, from its frontier d bands alone", "method": {"name": "DMFT on the frontier bands, starting from the crystal as relaxed in r²SCAN", "program": "Quantum ESPRESSO 7.5", "settings": {"bands": "r2scan", "kelvin": 600}, "in_general": "Dynamical mean-field theory, by quantum Monte Carlo without magnetic order, on only the r²SCAN d bands at the Fermi level, which must stand apart. U and J come from the constrained RPA, raised by 15% (PBEsol's by 30%) where only some d orbitals count. Only density–density terms are kept. Correlations between atoms, spin–orbit coupling and other bands, which may narrow a gap, are left out. Quantum ESPRESSO gives the bands, our DFT code U and J, w2dynamics the impurity's solution, and TRIQS the lattice sums. Our own scripts choose the bands, run the loop, fit the self-energy, and derive gaps, masses and γ."}, "notes": ["Its times may leave out other runs that it had begun."], "structure": {"cell": {"a": 7.69}, "sites": [["Co", "8c", 0.25, 0.25, 0.25], ["P", "24g", 0, 0.1455, 0.3479]], "relaxed_in": "r²SCAN", "starting_structure": "a measured one from the Crystallography Open Database"}, "notes_on_the_results": {"notes": ["In r²SCAN without spin, each d shell that this method considers has few states near the Fermi level on one side of it, so none counts as open."]}, "run_times": {"this_calculation": ["Quantum ESPRESSO, r²SCAN ground state and orbital-projected bands (16 atoms): 3.6 min on 16 vCPUs (AMD EPYC)."]}}